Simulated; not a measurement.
{"formula": "Ca3Ti2O7", "space_group": "Cmc2_1", "property": "point defect", "of": {"defect": "interstitial Ti"}, "method": {"name": "HSE06 supercell at one k-point, with the atoms held where r²SCAN left them after a search in PBEsol, and corrected for its size", "program": "VASP 6.6.1, with our DFT code for the band gap and the permittivities, and pydefect 0.10.1 for the correction", "known_error": "This sort of defect wasn't checked systematically, but donors' levels deeper than 0.1 eV were 0.3 eV from measured ones on average, and anion vacancies' 0.5 eV."}, "notes": ["Charges from +4 to +2 were calculated, in a supercell of 96 atoms whose images lie 10.9 Å apart. There, at one mean-value k-point, away from Γ, VASP relaxed nine defect structures with PBEsol, and then, with r²SCAN, the best at each charge that the defect held. A relaxation stops, often at its first step in the second functional, once it is predicted to gain under 4 meV more in the first or 8 meV in the second, and that gain is counted. One that runs out of steps may have up to 50 meV left. The size correction (after Kumagai and Oba) uses a static permittivity of 25 to 100 by axis.", "Where Ti has a partly filled d or f shell, its levels are less sure, since its structures and spins are r²SCAN's, and a hybrid too can misplace such a shell.", "Only its likeliest places were calculated, so a lower one may have been missed. Only the nearest neighbours are listed, so longer bonds may be left out.", "A shallow level's depth isn't the hybrid's own, since the model takes its mass and permittivity from the study in r²SCAN. In such a compound of Ti, HSE06's gap may be too wide as well as too narrow, and the levels' depths err with it.", "The remaining notes are on the crystal's structure and ground state.", "The gap in r²SCAN is typically 20 to 30% too narrow, by our tests."], "caution": "Some of these results are doubtful; see the notes after them.", "values": {"host_band_gap_eV": 4.06, "stable_charges": null, "transition_levels": [{"charges": "+4/+3", "above_valence_band_eV": 4.01, "below_conduction_band_eV": 0.05, "kind": "shallow donor"}, {"charges": "+3/+2", "above_valence_band_eV": null, "below_conduction_band_eV": null}, {"charges": "+2/+1", "above_valence_band_eV": null, "below_conduction_band_eV": null}, {"charges": "+1/0", "above_valence_band_eV": null, "below_conduction_band_eV": null}]}, "structure": {"cell": {"a": 19.385, "b": 5.406, "c": 5.451}, "sites": [["Ca", "4a", 0, 0.2462, 0], ["Ca", "8b", 0.1876, 0.2415, 0.0761], ["Ti", "8b", 0.0996, 0.2499, 0.5438], ["O", "4a", 0, 0.3215, 0.5516], ["O", "8b", 0.0843, 0.0388, 0.2446], ["O", "8b", 0.1121, 0.4601, 0.824], ["O", "8b", 0.1976, 0.1861, 0.5164]], "relaxed_in": "r²SCAN", "starting_structure": "a calculated one from the Materials Project"}, "ground_state": {"method": "r²SCAN", "program": "our DFT code", "energy_above_hull_meV_per_atom": 11, "magnetic_order": "none"}, "notes_on_the_results": {"notes": ["VASP then ran HSE06 on three of the defect's structures and on the perfect cell, with the atoms held. Those are the states that were stable in r²SCAN or might become so, and the hybrid hasn't tested any other charge. The valence-band top is the perfect cell's highest level, moved by r²SCAN's step from its k-point to the true top, and the gap of 4.1 eV is HSE06's by our DFT code.", "As the Fermi level rises through the gap, the defect's charge seems to go from +4 to +3, then +2, then +1, then 0. (+4/+3) is shallow: no deeper state of its electron was found, and a hydrogen-like model with a calculated band mass of 0.93 free-electron masses binds it by roughly 0.054 eV. (+3/+2) isn't settled: at a charge of +2, its electron might trap itself in so polar a crystal, and no distortion that would trap it was calculated. (+2/+1) isn't settled: at a charge of +2, its electron might trap itself in so polar a crystal, and no distortion that would trap it was calculated. (+1/0) isn't settled: at a charge of +1, a further electron may well be held like the one before it, but this method can't show by how much. It isn't known whether the defect can turn negative.", "Counting from the valence-band top, the study from r²SCAN's energies, in the same gap, has (+4/+3) at 3.90 eV; (+3/+2) not settled; (+2/+1) not settled; (+1/0) not settled. That study's energy at a charge of +3 isn't plain r²SCAN's, whose self-interaction tends to spread a carrier. The trapped electron's energy is taken from its orbital, as calculated in the same structure without that carrier. Not all of that study's levels are settled.", "At a charge of +4, it has 5 O at 1.79 to 2.01 Å, and one Ca atom has moved 0.8 Å away from it.", "These further numbers aren't settled. By HSE06's own states, at +4, +3 and +2, (+3/+2) lies 0.31 eV inside the conduction band."]}, "run_times": {"this_property": ["Our DFT code, r²SCAN single point (24 atoms, 36 k-points): 16 s on 4 vCPUs (AMD EPYC).", "Our DFT code, HSE06 single point with band energies (24 atoms, 36 k-points, bands at 3 k-points): 1.9 min on 16 vCPUs (AMD EPYC).", "Our DFT code, r²SCAN single point with band energies (24 atoms, 72 k-points, bands at 4 k-points): 28 s on 4 vCPUs (AMD EPYC).", "Our DFT code, r²SCAN DFPT Γ-point phonons, permittivity and Born charges with their ground state (24 atoms, 75 k-points, further k-points of its own for the field's response): 2.0 min on 16 vCPUs (AMD EPYC).", "pydefect, finite-size charge corrections, 22 runs: 2 to 11 s each on 4 vCPUs, summing to 69 s.", "Its runs, timed or not, include those on the perfect crystal, and the semilocal search for the defect's structures."]}}